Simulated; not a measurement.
{"formula": "Tb4N2Te3", "space_group": "Pnna", "property": "relaxed structure and formation energy", "method": {"name": "r²SCAN+rVV10", "program": "our DFT code"}, "notes": ["A learned potential took the relaxation's first steps, and DFT finished it. No distortion of lower symmetry was looked for, except any that an order of spins or orbitals brings, so the crystal may be unstable against one.", "The values with spin–orbit coupling rest on a further run, with no atom moved. All the others leave it out. In our tests on six compounds, our DFT code and VASP differed by 0.01 eV per atom on average in the coupling's effect on the formation energy.", "The hull is built from a list of measured and predicted phases of these elements, in the same method. Most of those were relaxed by a learned potential and then loosely by DFT, which in a few left the potential's cell as it was.", "A label such as Tb1 counts that element's sites, in the structure's order.", "Tb is calculated as trivalent, with its 4f electrons held in the core, so their moment and levels are left out. Its PAW file is pslibrary's, regenerated with an added f projector that was set by agreement with VASP.", "Holding 4f in the core leaves false steps in formation energy from one lanthanide to the next. The energy above the hull mostly cancels these steps. A frozen 4f shell overstates the lanthanides' contraction. In our r²SCAN tests against measured cells, insulators' volumes were typically 2% too large with Pr or Nd and 1 to 2% too small with Dy to Tm, against 0.5% too large with Y, La or Lu.", "The gap in r²SCAN+rVV10 is typically 20 to 30% too narrow, by our tests.", "With spin–orbit coupling a gap in r²SCAN+rVV10 is usually too narrow, so it needn't be nearer the real one than the gap without.", "Its values with spin–orbit coupling are our DFT code's without it, plus the changes that VASP finds in r²SCAN, since our DFT code can't add it with our PAW files that hold 4f electrons in the core."], "structure": {"cell": {"a": 7.281, "b": 11.633, "c": 10.983}, "sites": [["Tb", "8e", 0.0236, 0.0908, 0.1771], ["Tb", "8e", 0.1646, 0.6536, 0.1165], ["N", "4c", 0.25, 0, 0.275], ["N", "4d", 0.156, 0.25, 0.25], ["Te", "4c", 0.25, 0, 0.6098], ["Te", "8e", 0.1307, 0.1621, 0.918]], "relaxed_in": "r²SCAN+rVV10", "before_relaxation": {"source": "a calculated one from the Materials Project", "space_group": "Pnna", "cell": {"a": 7.317, "b": 11.672, "c": 11.059}, "sites": [["Tb", "8e", 0.0253, 0.0914, 0.1771], ["Tb", "8e", 0.1642, 0.6531, 0.1175], ["N", "4c", 0.25, 0, 0.2745], ["N", "4d", 0.1578, 0.25, 0.25], ["Te", "4c", 0.25, 0, 0.6093], ["Te", "8e", 0.1311, 0.162, 0.9186]]}}, "values": {"formation_energy_eV_per_atom": -1.849, "energy_above_hull_meV_per_atom": 0, "band_gap_eV": 1.75, "gap_is_direct": false, "least_direct_gap_eV": 1.89, "density_g_per_cm3": 7.47, "volume_Å3_per_atom": 25.84, "magnetic_order_without_4f_moments": "none", "formation_energy_with_spin_orbit_eV_per_atom": -1.836, "band_gap_with_spin_orbit_eV": 1.64, "least_direct_gap_with_spin_orbit_eV": 1.8, "dimensions_of_bonding": 3, "is_polar": false, "nearest_neighbours_Å": {"Tb–N": 2.23, "Tb–Te": 3.06}, "neighbours": {"Tb1": "2 N at 2.23 and 2.24 Å (84° apart), 4 Te at 3.07 to 3.32 Å and 1 Tb at 3.29 Å [TbN₂Te₄ octahedron, uneven bonds, angles 74 to 113°]", "Tb2": "2 N at 2.24 and 2.26 Å (84° apart), 4 Te at 3.06 to 3.51 Å and 1 Tb at 3.29 Å [distorted TbN₂Te₄ trigonal prism; 1 more Te at 3.95 Å]", "N1": "4 Tb (2 at 2.23 and 2 at 2.24 Å)", "N2": "4 Tb (2 at 2.24 and 2 at 2.26 Å)", "Te1": "6 Tb (2 at 3.12, 2 at 3.25 and 2 at 3.51 Å)", "Te2": "5 Tb at 3.06 to 3.40 Å"}, "lowest_mixture_of_other_formulas": [{"formula": "Tb3NTe3", "space_group": "P2_1/c", "share_of_atoms": 0.778, "formation_energy_eV_per_atom": -1.796, "structure_is_from": "the Materials Project"}, {"formula": "TbN", "space_group": "Fm-3m", "share_of_atoms": 0.222, "formation_energy_eV_per_atom": -2.023, "structure_is_from": "the Materials Project"}], "energy_above_that_mixture_meV_per_atom": -3}, "notes_on_the_results": {"notes": ["Through its 2 N and 4 Te, Tb1 shares a face with 1 Tb, edges with 5 Tb, and corners with 10 Tb (Tb–N/Te–Tb 105 to 155°). Through its 2 N and 4 Te, Tb2 shares edges with 8 Tb, and corners with 8 Tb (Tb–N/Te–Tb 105 to 178°).", "The formation energy is relative to hcp Tb (taken without spin, though weak 5d moments would lower that metal by about 20 meV per atom in r²SCAN with 4f frozen), N₂ molecules and trigonal Te.", "Another structure of this formula, one built by analogy with a form of Dy₄N₂Te₃, in space group P2_1/c, lies 1 meV per atom above the crystal, which counts as a tie, and has nearly the same volume.", "The relaxed crystal is itself among the listed phases, one from the Materials Project, and the Materials Project or the COD lists a sample in its space group.", "No moments survive from a start with parallel spins.", "The band gap is indirect, from Γ to a point near k = (0.27, 0.33, 0). At their nearest, the two edges' k-points lie 0.29 Å⁻¹ apart. The least direct gap lies at a point near k = (0.18, 0, 0). Here k is in the reciprocal axes of the conventional cell.", "In VASP's r²SCAN, the gap with spin–orbit coupling is 1.69 eV, against 1.79 eV without it. Its band edges weren't searched for again with spin–orbit coupling, so its gap with that may be too wide."], "on_the_method": {"known_error": "On compounds with a large volume per atom in our tests, it missed measured formation enthalpies by 0.06 eV per atom and volumes by 1.7% on average. Its competing phases and elements may have used any of our builds. Put on one zero, their energies agreed within 0.13 meV per atom in nine of ten, but about one magnetic run in fifty ended in another state."}}, "run_times": {"relaxation_and_ground_state": ["The learned potential PET-OMat, first guess at the structure, which DFT may not use (36 atoms): 8 s on 4 vCPUs (AMD EPYC).", "Our DFT code, r²SCAN+rVV10 single point, 2 runs (36 atoms): 18 s (12 k-points, spin-polarised) and 28 s (54 k-points) on 16 vCPUs (AMD EPYC).", "Our DFT code, r²SCAN+rVV10 relaxation (36 atoms, 12 k-points, 5 steps): 24 s on 16 vCPUs (AMD EPYC).", "Our DFT code, r²SCAN+rVV10 single point with band energies, 3 runs (36 atoms, 12 k-points): from 33 s (bands at 25 k-points) to 41 s (bands at 46 k-points) on 16 vCPUs (AMD EPYC), summing to 1.9 min."]}}